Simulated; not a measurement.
{"formula": "Mg2NbIn4", "space_group": "I4/mmm", "property": "plasma frequency and Fermi velocity", "method": {"name": "r²SCAN", "program": "The DFT code and BoltzTraP2 26.3.1", "known_error": "In our tests on 28 metals, its plasma frequencies missed the measured ones by 13% in the median and were mostly too high, most of all in the magnets Fe and FeSn, at 1.7 and 2.6 times the measured."}, "notes": ["BoltzTraP2 interpolated the bands from 126 irreducible k-points. The sums over the Fermi surface are at 300 K, without spin–orbit coupling. The plasma frequency is Drude's, unscreened. All electrons are taken to have one mean free path λ, which isn't calculated. Correlations that make electrons heavier are left out."], "values": {"plasma_frequency_eV": 4.79, "rms_fermi_velocity_1e5_m_per_s": 6.6, "resistivity_times_mean_free_path_1e-16_ohm_m2": 15.2, "lowest_plasma_frequency_eV": 4.19, "highest_plasma_frequency_eV": 5.06, "resistivity_times_mean_free_path_along_best_axis_1e-16_ohm_m2": 14.1, "resistivity_times_mean_free_path_along_worst_axis_1e-16_ohm_m2": 17.8}, "structure": {"cell": {"a": 6.175, "c": 8.322}, "sites": [["Mg", "4c", 0, 0.5, 0], ["Nb", "2a", 0, 0, 0], ["In", "8f", 0.25, 0.25, 0.25]], "relaxed_in": "r²SCAN", "starting_structure": "a calculated one from the Alexandria database"}, "ground_state": {"method": "r²SCAN", "program": "dft", "energy_above_hull_meV_per_atom": 46, "magnetic_order": "none"}, "notes_on_the_results": {"notes": ["The plasma frequency is 5.06 eV in the ab plane and 4.19 along c, with a root mean square of 4.79. On their own k-mesh, these sums have 0.46 states per eV and atom at the Fermi level.", "The resistivity times λ is 14.1 × 10⁻¹⁶ Ω m² in the ab plane and 17.8 along c, with a harmonic mean of 15.2."]}, "run_times": {"this_property": ["r²SCAN single point with band energies, 2 runs (7 atoms, 7×7×7 k-mesh): 12 s (bands at 59 k-points) and 18 s (bands at 126 k-points) on 4 vCPUs (AMD EPYC).", "r²SCAN single point with band energies (7 atoms, 7×7×7 k-mesh, bands at 320 k-points): 7 s on 16 vCPUs (AMD EPYC).", "BoltzTraP2, band interpolation and Boltzmann transport, 2 runs (7 atoms, 4 bands): 9 s (59 irreducible k-points) and 9 s (126 irreducible k-points) on 4 vCPUs (Intel Xeon).", "Together these used 5.1 vCPU-minutes."]}}